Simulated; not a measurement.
{"fragment": "CCH2CH2C", "formula": "C4H4", "covered_by": "O*, 6 in the cell, or 5.8 a nm²", "face": "Ir(111)", "about": "Part of a network of reactions for the thermal atomic layer deposition of Ir on itself. The slab was cut from the crystal at rev-vdW-DF2's lattice (a = 3.859 Å), and is 11.1 Å thick, with its lowest 67% of atoms held. In rev-vdW-DF2's tests of this slab with Cl, CO and an adatom, a finer k-mesh than the energies' moved an energy of adsorption by up to 0.02 eV (1.0%), a wider cell (where the site was the same) by 0.05 eV (2.3%), and more held layers by 0.06 eV (2.9%), where the percentages are of those energies' mean size.", "method": "Plane-wave PAW DFT in our DFT code. rev-vdW-DF2 made the structures and vibrations, from starts that learned potentials proposed, and r²SCAN+rVV10, optB88-vdW and RPBE are single points on those structures. optB88-vdW is close kin to rev-vdW-DF2, so their agreement shows little. RPBE has no dispersion, so it binds large fragments too weakly, to the slab and to each other. A star marks what is adsorbed. Energies are electronic, with no zero-point energy unless they say so. PET-MAD ran with D3 dispersion. The slab is Ir96, with its lowest 64 atoms held, in a cell of 1.03 nm² by 27.5 Å, with a dipole correction. Its k-mesh is 2×2 shifted for structures and 3×3 shifted for energies, which are extrapolated from a Gaussian smearing of 0.2 eV. Each energy had a search for lower electronic states. rev-vdW-DF2's also tested for a magnet, and the other methods have spin only where it found one. In a bond or a structure the slab's atoms are marked (s) and the layer's (l), and z is from the slab's highest atom under the layer alone. Atoms count as bonded within 1.22 times the sum of their covalent radii plus 0.1 Å, and hollows of different stacking aren't told apart. Wavenumbers are with the slab held still, so by the reduced mass the stretch of a bond to one of its atoms is too low, by up to about half where that atom is much the lighter. The layer is held still too, so the stretch of a heavy atom's bond to one of its light atoms can be several times too low. The layer's copies are spectators, and whatever the equation names is added to them. Every structure has that same count, which stay whole on the slab but are arranged anew, and its energy is taken against the layer alone, as its own search arranged it, which needn't be the lowest way. What is added can squeeze the spectators into the rest of a small cell, which can cost more than on a wide face at this coverage. Only a metal atom that is added, bare or in a complex, may bond to spectators, and not if one of its ligands is their like. Any other bond to one counts as another species, and so as another step. Whether such a layer would form, or last at a process's temperature, isn't tested here.", "the_layer_alone_in_rev-vdW-DF2": {"copies_by_their_bonds": {"O to 3 Ir": 6}}, "known_errors": ["Against 9 binding energies of H, O and small molecules on Ru, Rh and Ir, derived from measurements, the mean absolute error was 0.33 eV (29% of the mean size) in rev-vdW-DF2, 0.49 (43%) in r²SCAN+rVV10, 0.33 (29%) in optB88-vdW and 0.29 (25%) in RPBE. In rev-vdW-DF2, all of them were too strong. RPBE's error is mostly that of NH₃ and two alkanes, which it binds too weakly or not at all. In rev-vdW-DF2, 7 differences between them of over 0.2 eV (0.61 on average) were 25% off, and 100% had the right sign. So rev-vdW-DF2 missed our pass mark (0.2 eV and 25%, with differences under 50% off and 85% right in sign). Trends between faces are barely tested. No measured case had a halogen, a precursor or a large ligand, or was on Mo or a compound.", "That check is of clean faces. Among spectators only two values were checked, water's binding among O on Ru and CO's barrier to burning among O on Rh (with 0.44 of a layer, against the measured 0.5), and the mean absolute error was 0.18 eV (20% of the mean size) in rev-vdW-DF2, 0.33 (37%) in r²SCAN+rVV10, 0.18 (21%) in optB88-vdW and 0.27 (30%) in RPBE. These are too few for a pass.", "A lower arrangement may exist. A fragment that is no step's reactant has seldom had such a start.", "Of 161 random states and tops on covered faces, a search twice as long from another seed found one lower by over 0.1 eV for 29 (18%), by 1.12 eV at most, and only a higher one for 25. It found one for 1 of the 2 that had none.", "In 14 random cases with no spin in the narrower cells, VASP's r²SCAN+rVV10 gave the saddles' heights over their two ends within 0.008 eV of this program's on average (1.0% of their mean size), and 0.04 eV at worst."], "search": "The learned potential PET-MAD relaxed 72 starts, and then 32 changes to the lowest. Some were set aside, as it bonded to a spectator (10 starts); it broke up (8 starts). Another learned potential relaxed the lowest again. DFT relaxed 4 of the proposed structures.", "reaction": "4 CH4(g) → CCH2CH2C* + 6 H2(g)", "its_energy_eV": {"covered": {"rev-vdW-DF2": 3.42, "r²SCAN+rVV10": 3.73, "optB88-vdW": 3.59, "RPBE": 4.9, "range": "1.48 eV, 38% of their mean size (0.31 eV without RPBE)", "signs": "agree"}, "clean": {"rev-vdW-DF2": 2.62, "r²SCAN+rVV10": 2.92, "optB88-vdW": 2.77, "RPBE": 4.03}}, "rise_from_the_clean_face_eV": {"rev-vdW-DF2": 0.8, "r²SCAN+rVV10": 0.81, "optB88-vdW": 0.82, "RPBE": 0.87, "range": "0.07 eV, 8% of their mean size (0.02 eV without RPBE)", "signs": "agree"}, "in_rev-vdW-DF2": {"bonded": "C to 3 Ir (×2)", "bonded_on_the_clean_face": "C to 3 Ir (×2)", "bonds_to_the_slab_Å": {"C1–Ir(s)": [2.02, 2.03, 2.04], "C8–Ir(s)": [2.02, 2.03, 2.03]}, "own_bonds_Å": {"C1–C2": 1.51, "C2–H3": 1.1, "C2–H4": 1.1, "C2–C5": 1.58, "C5–H6": 1.1, "C5–H7": 1.1, "C5–C8": 1.5}, "bader_charge_e": -0.38, "bader_charges_e": {"C1": -0.35, "C2": 0.06, "H3": 0.04, "H4": 0.04, "C5": 0.06, "H6": 0.05, "H7": 0.05, "C8": -0.33}, "work_function_eV": {"the_layer_alone": 6.13, "with_it": 5.28}, "wavenumbers_cm-1": "120 161 237 413 427 450 479 582 685 760 875 938 1057 1089 1121 1168 1190 1264 1393 1408 2936 2943 2972 2988", "to_the_nearest_spectators_Å": ["C8–O(l) 3.17", "C8–O(l) 3.28", "C1–O(l) 4.14"], "structure_Å": "C1 0.00 0.00 1.22; C2 -0.48 0.03 2.64; H3 -0.12 -0.88 3.16; H4 -0.07 0.90 3.18; C5 -2.06 0.05 2.66; H6 -2.43 -0.83 3.22; H7 -2.44 0.95 3.17; C8 -2.56 -0.01 1.25; Ir(s) 1.38 -0.81 -0.03; Ir(s) 0.05 1.55 -0.08; Ir(s) -1.31 -0.86 -0.09; Ir(s) -4.00 -0.79 0.04; Ir(s) -2.68 1.55 -0.04; O(l) -2.64 3.15 1.28; O(l) -5.42 -1.62 1.27; O(l) 1.38 -3.91 1.23"}, "run_times": ["a search for a fragment's layers with the learned potential PET-MAD (114 atoms): 1,346 s on 16 vCPUs (AMD EPYC).", "anneals by molecular dynamics, and relaxations with a learned potential, and not DFT (102 atoms): 136 s on one shared H100.", "relaxations with a learned potential, and not DFT, 2 runs (102 to 110 atoms): 1 s each on one shared H100.", "rev-vdW-DF2 relaxation of a slab in our DFT code, 8 runs (102 to 110 atoms): 75 to 220 s each on 16 vCPUs (AMD EPYC, Intel Xeon).", "rev-vdW-DF2 single point on a slab in our DFT code, with a search for lower electronic states, 3 runs (102 to 110 atoms): 43 to 1,900 s each on 16 vCPUs (AMD EPYC, Intel Xeon).", "a search for a fragment's poses with the learned potential PET-MAD (104 atoms): 785 s on 16 vCPUs (AMD EPYC).", "a search for a fragment's poses among spectators with the learned potential PET-MAD (110 atoms): 373 s on 16 vCPUs (Intel Xeon).", "r²SCAN+rVV10 single point on a slab in our DFT code, with a search for lower electronic states, 2 runs (102 to 110 atoms): 228 to 746 s each on 16 vCPUs (AMD EPYC, Intel Xeon).", "optB88-vdW single point on a slab in our DFT code, with a search for lower electronic states, 2 runs (102 to 110 atoms): 60 to 121 s each on 16 vCPUs (AMD EPYC, Intel Xeon).", "RPBE single point on a slab in our DFT code, with a search for lower electronic states, 2 runs (102 to 110 atoms): 61 to 162 s each on 16 vCPUs (AMD EPYC, Intel Xeon).", "rev-vdW-DF2 force constants of an adsorbate by finite differences in our DFT code, 2 runs (110 atoms): 760 to 1,023 s each on 16 vCPUs (AMD EPYC)."]}